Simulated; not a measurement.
{"formula": "LiPuO4", "space_group": "P2_1/c", "property": "relaxed structure and formation energy", "method": {"name": "r²SCAN", "program": "dft", "known_error": "On compounds of Pa to Cm in our tests, with or without rVV10, it missed over 50 measured formation enthalpies by 0.07 to 0.08 eV per atom and 147 volumes by 2.2% on average."}, "notes": ["A learned potential took the relaxation's first steps, and DFT finished it. No distortion of lower symmetry was looked for, except any that an order of spins or orbitals brings, so the crystal may be unstable against one.", "The values with spin–orbit coupling rest on a further run, with no atom moved and the spins started along c. All the others leave it out. With Pa to Cm we haven't tested the coupling's effect on the formation energy against measurement, and it can differ much between functionals and between programs.", "The hull is built from a list of measured and predicted phases of these elements, in the same method. Most of those were relaxed by a learned potential and then loosely by DFT, which in a few left the potential's cell as it was.", "In our tests the cohesive energies of Th to Cm missed by up to 1 eV per atom.", "The density takes Pu's mass number as 244.", "A label such as O1 counts that element's sites, in the structure's order.", "The formation energy is relative to bcc Li, distorted δ-Pu (not its usual form, antiferromagnetic in r²SCAN, unlike the real metal) and O₂ molecules.", "Our list of phases has no other structure of this formula, so none was compared.", "A partly filled 5f shell has several states in r²SCAN, and a calculation can end in one that is up to 0.1 eV per atom above the lowest, with another gap and another ranking of the magnetic orders.", "The moments on plutonium are the spins alone, without the orbital moment, which opposes the spin and is usually as large or larger. The real moments on plutonium, and their order, may be quite different, or they may vanish.", "Plutonium has no stable isotope, so this crystal is radioactive.", "With spin–orbit coupling a gap in r²SCAN is usually too narrow, so it needn't be nearer the real one than the gap without.", "r²SCAN can choose the wrong magnetic order, or give one to a crystal that really has none."], "values": {"formation_energy_eV_per_atom": -2.366, "energy_above_hull_meV_per_atom": 21, "cohesive_energy_eV_per_atom": 5.06, "band_gap_eV": 1.72, "gap_is_direct": false, "least_direct_gap_eV": 1.77, "density_g_per_cm3": 6.75, "volume_Å3_per_atom": 12.92, "magnetic_order": "antiferromagnetic", "kind_of_order_is_decided_in_this_method": true, "net_moment_μB_per_formula_unit": 0.0, "formation_energy_with_spin_orbit_eV_per_atom": -2.446, "band_gap_with_spin_orbit_eV": 1.15, "dimensions_of_bonding": 3, "is_polar": false, "nearest_neighbours_Å": {"Pu–O": 1.81, "Li–O": 2.01}, "neighbours": {"Li": "6 O (2 at 2.01, 2 at 2.20 and 2 at 2.28 Å) [LiO₆ octahedron, uneven bonds, angles 75 to 105°]", "Pu": "6 O (2 at 1.81, 2 at 1.94 and 2 at 2.32 Å) [PuO₆ octahedron, uneven bonds, angles 87 to 93°]", "O1": "1 Pu at 1.81 Å and 2 Li at 2.20 and 2.28 Å", "O2": "2 Pu at 1.94 and 2.32 Å and 1 Li at 2.01 Å"}, "shortest_distances_of_other_pairs_Å": {"Li–Pu": 3.03, "Li–Li": 3.93, "Pu–Pu": 3.93}, "lowest_mixture_of_other_formulas": [{"formula": "Li2PuO4", "space_group": "Pnma", "share_of_atoms": 0.583, "formation_energy_eV_per_atom": -2.549, "structure_is_by_analogy": true}, {"formula": "PuO2", "space_group": "Fm-3m", "share_of_atoms": 0.25, "formation_energy_eV_per_atom": -3.581, "structure_is_from": "the Materials Project"}, {"formula": "O2", "space_group": "C2/m", "share_of_atoms": 0.167, "formation_energy_eV_per_atom": -0.028, "structure_is_from": "the Materials Project"}], "energy_above_that_mixture_meV_per_atom": 21}, "structure": {"cell": {"a": 5.732, "b": 5.118, "c": 5.969, "beta": 117.72}, "sites": [["Li", "2a", 0, 0, 0], ["Pu", "2d", 0.5, 0, 0.5], ["O", "4e", 0.1907, 0.174, 0.3813], ["O", "4e", 0.3468, 0.6866, 0.6804]], "relaxed_in": "r²SCAN", "before_relaxation": {"source": "a calculated one from the Alexandria database", "space_group": "P2_1/c", "cell": {"a": 5.817, "b": 5.187, "c": 6.015, "beta": 117.37}, "sites": [["Li", "2a", 0, 0, 0], ["Pu", "2d", 0.5, 0, 0.5], ["O", "4e", 0.1884, 0.1714, 0.3792], ["O", "4e", 0.3527, 0.6896, 0.6806]]}}, "notes_on_the_results": {"notes": ["Through its 6 O, Li shares edges with 2 Pu, and corners with 4 Li (Li–O–Li 123°) and 4 Pu. Through its 6 O, Pu shares edges with 2 Li, and corners with 4 Li and 4 Pu (Pu–O–Pu 134°).", "The relaxed crystal is itself among the listed phases, one from Alexandria.", "The band gap is indirect, from a point near k = (0.32, 0.28, −0.3) to the zone-boundary point k = (0.5, 0.5, −0.5). The least direct gap lies at the zone-boundary point k = (0.5, 0.5, −0.5). r²SCAN puts the filled 5f levels of plutonium too high and the empty ones too low, so the real gap may be much wider than r²SCAN's, as it was by 1.5 to 2 eV in our tests of three dioxides. Here k is in the reciprocal axes of the conventional cell."]}, "run_times": {"relaxation_and_ground_state": ["The learned potential PET-OMat, first guess at the structure, which DFT may not use (12 atoms): 10 s on 4 vCPUs (AMD EPYC).", "r²SCAN single point, 12 runs: from 21 s (12 atoms, 64 k-points, light settings) to 72 s (24 atoms, 32 k-points, spin-polarised, light settings) on 4 vCPUs (Intel Xeon), summing to 8.4 min.", "r²SCAN single point, 14 runs (spin-polarised): from 19 s (24 atoms, 32 k-points, light settings) to 50 s (12 atoms, 240 k-points) on 16 vCPUs, summing to 7.6 min.", "r²SCAN relaxation (12 atoms, 64 k-points, spin-polarised, 8 steps): 24 s on 16 vCPUs (AMD EPYC).", "r²SCAN single point with band energies, 3 runs (12 atoms, 240 k-points, spin-polarised): from 19 s (bands at 51 k-points) to 97 s (bands at 207 k-points) on 16 vCPUs, summing to 3.0 min.", "r²SCAN single point with band energies (12 atoms, 40 k-points, bands at 17 k-points, spin-polarised): 55 s on 4 vCPUs (Intel Xeon).", "r²SCAN+SOC single point with band energies, 2 runs (12 atoms, 40 k-points): 47 s (bands at 17 k-points) and 3.8 min (with a search for the band edges over many further k-points) on 16 vCPUs (Intel Xeon).", "Together these used 4.8 vCPU-hours."]}}